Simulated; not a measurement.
{"conductor": "Nb (bcc)", "boundary": "Σ3 (112)[1-10] symmetric tilt boundary (the coherent twin)", "disorientation_deg": 60.0, "series": ["The resistance of grain boundaries in Nb (bcc): symmetric tilt about [1-10]", "The resistance of grain boundaries in Nb (bcc): symmetric tilt about [-111]", "The resistance of grain boundaries in Nb (bcc): the misorientation of the (111) twin, on other planes through [1-10]", "The resistance of the Σ3 (112)[1-10] symmetric tilt boundary in cubic conductors"], "method": "Landauer transmission at zero bias between two semi-infinite perfect crystals, from plane-wave PAW DFT in our DFT code, in r²SCAN, PBEsol and LAK (the meta-GGA of Lebeda, Aschebrock and Kümmel), all on one structure. The junction's potential comes from a slab of 36 atoms, with about 15 Å or more of each crystal, k-points that span 38 Å or more, a Gaussian smearing of 0.1 eV and no search for lower electronic states. Each crystal's potential comes from a bulk run of its own. The plane waves fade out smoothly around 330 eV in r²SCAN, 300 eV in PBEsol and 570 eV in LAK. The conductance per area, G, is averaged over the electrons' energies at 300 K, with the atoms at rest, and is summed over 742 inequivalent k-points in r²SCAN, which the program refined. With G₁ and G₂ the perfect crystals' ballistic conductances, the specific resistance is 1/G − (1/G₁ + 1/G₂)/2, a formula that takes the arriving electrons' directions to be randomised. 1 fΩ m² is 10⁻¹⁵ Ω m². In r²SCAN, PBEsol and LAK we left out the program's second self-consistent run, at 300 K and on refined k-points.", "structure_found_by": "The clean boundary is flat, ordered and at 0 K. 4,471 trials on interatomic potentials, ranked by the learned potential PET-MAD, proposed its forms. r²SCAN relaxed the best in a periodic bicrystal, whose boundaries are about 14 Å apart, and this is the lowest that ended soundly, or the simplest that ties with it. It was then set between two perfect crystals at r²SCAN's lattice, which were held at the offset of that bicrystal's grains, and r²SCAN relaxed the 19 Å between them again, in a slab with about 7 Å or more of each.", "tests": "On 15 ordered grain boundaries in 11 conductors, 25 Å of each crystal in the slab changed the resistance by at most 0.5%. Relaxing a region about 10 Å thicker around each of those boundaries changed its resistance by at most 2%. As a second code, SIESTA with TBtrans repeated 200 of our smaller ordered boundaries in PBEsol, on the same structures and by the same formula. Of those, 95 had a guest, and 183 were drawn at random. It gave no result on 2 more. Our DFT code's whole resistance differed from SIESTA's by a median 1.3%, and by at most 20%.", "lab_check": "This method missed its lab check. As a share of what measured polycrystals show for each boundary crossed, which is itself uncertain by up to twofold, the median resistance of clean coincidence boundaries was about 90% in Al, 20% in Cu and 20% in Ni. Against less certain measurements it was about 50% in Au and 80% in Mo. Aluminium's coherent twin resisted 9 times as much as in its one measurement, in each of two programs. Earlier studies by this method missed too, as real boundaries in bulk metals resisted more than the calculated ones.", "results": {"r²SCAN": {"specific_resistance_fOhm_m2": 0.351, "conductance_per_fOhm_m2": 1.135, "perfect_crystal's_ballistic_conductance_per_fOhm_m2": 1.89, "percent_of_channels_reflected": 39.8, "program's_estimate_of_the_k_sum's_error_in_the_conductance_percent": 0.8}, "PBEsol": {"specific_resistance_fOhm_m2": 0.344, "conductance_per_fOhm_m2": 1.15, "perfect_crystal's_ballistic_conductance_per_fOhm_m2": 1.9, "percent_of_channels_reflected": 39.5, "program's_estimate_of_the_k_sum's_error_in_the_conductance_percent": 0.7}, "LAK": {"specific_resistance_fOhm_m2": 0.358, "conductance_per_fOhm_m2": 1.116, "perfect_crystal's_ballistic_conductance_per_fOhm_m2": 1.86, "percent_of_channels_reflected": 40.0, "program's_estimate_of_the_k_sum's_error_in_the_conductance_percent": 0.7}}, "range_across_methods_as_percent_of_their_mean": 4.1, "resistivity_that_one_such_boundary_across_a_line_every_10_nm_would_add_uOhm_cm": {"r²SCAN": 3.51, "PBEsol": 3.44, "LAK": 3.58}, "copper_calculated_likewise": {"boundary": "Σ5 (210)[001] symmetric tilt boundary", "specific_resistance_fOhm_m2": {"r²SCAN": 0.142, "PBEsol": 0.14, "LAK": 0.146}, "this_boundary's_over_that": {"r²SCAN": 2.5, "PBEsol": 2.5, "LAK": 2.5}}, "the_boundary": {"about": "In r²SCAN, for the clean boundary in the periodic bicrystal. A bond joins atoms within 3.99 Å. An atom is disturbed if its neighbours lie, as a root mean square, over a tenth of the shortest bond from their places in either grain. So small an energy is sensitive to the k-points. ", "lattice_constants_A": [3.303, 3.303, 3.303], "energy_J_m2": 0.239, "excess_volume_A3_per_A2": 0.03, "repeat's_area_A2": 13.4, "the_boundary's_plane_is": "a glide plane", "disturbed_atoms_per_nm2": 15.0, "net_bonds_missing_per_nm2": 0.0, "shortest_distances_A": {"bicrystal": {"Nb–Nb": 2.8}, "bulk": {"Nb–Nb": 2.86}}}, "its_electrons": {"method": "r²SCAN", "percent_reflected_at_0.15_eV_below_the_Fermi_level_at_it_and_0.15_eV_above": [38, 40, 42], "least_and_most_Bader_charge_e": {"between_the_crystals": {"Nb": [-0.03, 0.02]}, "in_the_lower_crystal": {"Nb": 0.0}}}, "structure": {"repeat_in_the_plane_A": [[4.6718, 0.0, 0.0], [0.0, 2.8609, 0.0]], "lower_crystal": {"fills_the_heights_below_A": 4.059, "vectors_A": [[0.0, 2.8609, 0.0], [-4.6718, 0.0, 0.0], [2.3359, -0.9536, 1.3486]], "atoms_A": [["Nb", 0.0, 1.192, 6.082]]}, "atoms_between_A": [["Nb", 2.336, 2.138, 4.732], ["Nb", 0.0, 1.197, 6.087], ["Nb", 2.336, 0.249, 7.436], ["Nb", 0.0, 2.153, 8.791], ["Nb", 2.336, 1.176, 10.133], ["Nb", 0.0, 0.231, 11.449], ["Nb", 2.336, 2.236, 12.831], ["Nb", 0.0, 0.806, 14.195], ["Nb", 2.336, 1.662, 15.577], ["Nb", 0.0, 2.606, 16.893], ["Nb", 2.336, 0.722, 18.235], ["Nb", 0.0, 1.679, 19.59], ["Nb", 2.336, 2.627, 20.939], ["Nb", 0.0, 0.707, 22.294]], "upper_crystal": {"fills_the_heights_above_A": 22.967, "vectors_A": [[0.0, -2.8609, 0.0], [4.6718, 0.0, 0.0], [-2.3359, 0.9536, 1.3486]], "atoms_A": [["Nb", 0.0, 1.669, 19.595]]}}, "run_times": ["r²SCAN relaxation between two leads, in our DFT code (24 atoms): 39 s on 16 vCPUs (Intel Xeon 6975P-C).", "r²SCAN transmission in our DFT code (36 atoms): 121 s on 16 vCPUs (AMD EPYC).", "PBEsol transmission in our DFT code (36 atoms): 437 s on 16 vCPUs (Intel Xeon).", "LAK transmission in our DFT code (36 atoms): 242 s on 16 vCPUs (Intel Xeon 6975P-C)."]}